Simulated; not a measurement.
{"formula": "La2PBr2", "space_group": "P-3m1", "property": "electric field gradients and quadrupole couplings", "method": {"name": "r²SCAN+rVV10", "program": "dft", "known_error": "In our tests on 74 crystals, 83 quadrupole couplings of various elements lay typically 10% from the measured ones, and within 25% four times in five, though small ones can be far off."}, "notes": ["The gradients are for atoms at rest. Vzz is the tensor's principal value of largest size. A coupling is the size of eQVzz/h, for the isotope's tabulated quadrupole moment Q (Stone, IAEA, INDC(NDS)-0833, 2021)."], "caution": "Some of these results are doubtful; see the notes after them.", "structure": {"cell": {"a": 4.251, "c": 10.044}, "sites": [["La", "2d", "1/3", "2/3", 0.1632], ["P", "1a", 0, 0, 0], ["Br", "2d", "1/3", "2/3", 0.6512]], "relaxed_in": "r²SCAN+rVV10", "starting_structure": "a calculated one from the Materials Project"}, "values": {"sites": {"La": {"Vzz_1e21_V_per_m2": 0.18, "asymmetry": 0.0, "isotope": "139La", "quadrupole_coupling_size_MHz": 0.911, "highest_NQR_line_MHz": 0.195}, "P": {"Vzz_1e21_V_per_m2": 0.38, "asymmetry": 0.0}, "Br": {"Vzz_1e21_V_per_m2": -0.48, "asymmetry": 0.0, "Vzz_axis": "along c", "isotope": "79Br", "quadrupole_coupling_size_MHz": 3.62, "highest_NQR_line_MHz": 1.81}}}, "ground_state": {"method": "r²SCAN+rVV10", "program": "dft", "energy_above_hull_meV_per_atom": 0, "magnetic_order": "none"}, "notes_on_the_results": {"notes": ["By Löwdin's projections, Br's p orbital along the axis of Vzz holds 1.79 electrons, and the two across it 1.79 each on average. These counts move charge from anions to cations, so they compare only between sites with like neighbours, and to about 0.03 electron. In our tests an imbalance of under 0.2 electron followed the gradient poorly.", "At La and P, a coarser mesh of k-points may change the gradient by up to a quarter, or by 0.04 × 10²¹ V/m² where it is small."]}, "run_times": {"this_property": ["r²SCAN+rVV10 single point with electric field gradients (5 atoms, 2,888 k-points): 8 s on 16 vCPUs (AMD EPYC).", "r²SCAN+rVV10 single point with electric field gradients (5 atoms, 1,125 k-points): 9 s on 4 vCPUs (AMD EPYC).", "r²SCAN+rVV10 single point (5 atoms, 576 k-points): 8 s on 4 vCPUs (AMD EPYC).", "Together these used 3.3 vCPU-minutes."]}}